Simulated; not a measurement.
{"formula": "Ca4Cu3Sb8", "space_group": "P-4m2", "property": "Bader charges", "method": {"name": "r²SCAN+rVV10, with Bader's analysis of the density", "program": "our DFT code", "known_error": "In our tests on over 100 crystals, our DFT code's and VASP's mean charges of an element differed by 0.01 e in the median, and by about 0.3 e at most, in perchlorates, where our DFT code's match a calculation with all the electrons."}, "notes": ["Sites are numbered by element in the order of the structure's list, and are given only where an element's atoms differ by 0.05 e or more.", "A Bader charge is not an oxidation state: in a salt it's usually smaller, and in an alloy it also counts how the atoms share the space.", "Our own script averages the atoms' charges, and gives any maximum of the density on a bond between two like atoms of a non-metal or metalloid to those atoms.", "Electrons between the atoms, as in an electride, count as an atom's unless the density has a maximum there.", "The values leave out spin–orbit coupling."], "values": {"mean_charges_e": {"Ca": 1.39, "Cu": -0.2, "Sb": -0.62}, "charges_of_unlike_sites_e": {"Cu1": -0.13, "Cu2": -0.13, "Cu3": -0.34, "Sb1": -0.52, "Sb2": -0.53, "Sb3": -0.7, "Sb4": -0.72}, "mean_basin_volumes_Å3": {"Ca": 14.3, "Cu": 15.8, "Sb": 33.6}}, "structure": {"cell": {"a": 4.333, "c": 19.914}, "sites": [["Ca", "2g", 0, 0.5, 0.1232], ["Ca", "2g", 0, 0.5, 0.6178], ["Cu", "1a", 0, 0, 0], ["Cu", "1b", 0.5, 0.5, 0], ["Cu", "1c", 0.5, 0.5, 0.5], ["Sb", "2e", 0, 0, 0.2514], ["Sb", "2f", 0.5, 0.5, 0.2539], ["Sb", "2g", 0, 0.5, 0.4367], ["Sb", "2g", 0, 0.5, 0.927]], "relaxed_in": "r²SCAN+rVV10", "starting_structure": "a calculated one from the Alexandria database"}, "ground_state": {"method": "r²SCAN+rVV10", "program": "our DFT code", "energy_above_hull_meV_per_atom": 60, "magnetic_order": "none"}, "run_times": {"this_property": ["Our DFT code, r²SCAN+rVV10 single point with Bader charges (15 atoms, 256 k-points): 47 s on 16 vCPUs (Intel Xeon)."]}}